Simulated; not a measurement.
{"formula": "SnO2", "space_group": "P4_2/mnm", "property": "relaxed structure and formation energy", "method": {"name": "r²SCAN", "program": "dft", "known_error": "On oxides and halides in our tests, it missed measured formation enthalpies by 0.07 eV per atom and volumes by 1% on average. Its competing phases and elements may have used one too. Put on one zero, their energies agreed within 0.13 meV per atom in nine of ten, but about one magnetic run in fifty ended in another state."}, "notes": ["A learned potential took the relaxation's first steps, and DFT finished it. No distortion of lower symmetry was looked for, except any that an order of spins or orbitals brings, so the crystal may be unstable against one.", "The values with spin–orbit coupling rest on a further run, with no atom moved. All the others leave it out.", "The hull is built from a list of measured and predicted phases of these elements, in the same method. Most of those were relaxed by a learned potential and then loosely by DFT, which in a few left the potential's cell as it was.", "The formation energy is relative to grey Sn and O₂ molecules.", "The gap of an oxide of Zn, Cd, In or tetravalent Sn in r²SCAN is often half the real one."], "structure": {"cell": {"a": 4.76, "c": 3.201}, "sites": [["Sn", "2a", 0, 0, 0], ["O", "4f", 0.3059, 0.3059, 0]], "relaxed_in": "r²SCAN", "before_relaxation": {"source": "a measured one from the Crystallography Open Database", "space_group": "P4_2/mnm", "cell": {"a": 4.737, "c": 3.186}, "sites": [["Sn", "2a", 0, 0, 0], ["O", "4f", 0.3056, 0.3056, 0]]}}, "values": {"formation_energy_eV_per_atom": -1.869, "energy_above_hull_meV_per_atom": 0, "cohesive_energy_eV_per_atom": 4.85, "band_gap_eV": 1.77, "gap_is_direct": true, "least_direct_gap_eV": 1.77, "density_g_per_cm3": 6.9, "volume_Å3_per_atom": 12.09, "magnetic_order": "none", "formation_energy_with_spin_orbit_eV_per_atom": -1.861, "band_gap_with_spin_orbit_eV": 1.77, "least_direct_gap_with_spin_orbit_eV": 1.77, "dimensions_of_bonding": 3, "is_polar": false, "nearest_neighbours_Å": {"Sn–O": 2.06}, "neighbours": {"Sn": "6 O (2 at 2.06 and 4 at 2.07 Å) [SnO₆ octahedron, angles 78 to 102°]", "O": "3 Sn (1 at 2.06 and 2 at 2.07 Å)"}, "shortest_distances_of_other_pairs_Å": {"Sn–Sn": 3.2}, "lowest_mixture_of_other_formulas": [{"formula": "Sn2O3", "space_group": "R-3", "share_of_atoms": 0.833, "formation_energy_eV_per_atom": -1.62, "structure_is_from": "OQMD"}, {"formula": "O2", "space_group": "C2/m", "share_of_atoms": 0.167, "formation_energy_eV_per_atom": -0.028, "structure_is_from": "the Materials Project"}], "energy_above_that_mixture_meV_per_atom": -514}, "measured": ["Measured at an unlisted temperature: a = 4.737 Å and c = 3.186 Å (Bolzan et al., Acta Crystallographica B, 1997; COD 2101853). The relaxed volume is 1.4% larger. In the measured cell, the relaxed fractional coordinates put every atom within 0.01 Å of its measured place.", "The measured enthalpy of formation is −2.007 eV per atom, at room temperature, taken here to be of the form with space group P4_2/mnm (quoted by Friedrich et al., arXiv:1811.08952, 2018).", "The measured band gap is about 3.59 eV, with the exciton binding energy added, at an unstated temperature, by two-photon absorption, taken here to be of the form with space group P4_2/mnm (assessed by Schleife et al., Physical Review B, 2011).", "The measured binding energy of the exciton is 0.03 eV, from the exciton spectra (quoted by Agekyan et al., Solids, 2025).", "The measured electron mass is 0.234 mₑ, along c, the longitudinal mass, by cyclotron resonance (Button et al., Physical Review B, 1971).", "The measured electron mass is 0.299 mₑ, in the basal plane, the transverse mass, by cyclotron resonance (Button et al., Physical Review B, 1971).", "The measured bulk modulus is 203 GPa, at a pressure of 0.1 GPa (quoted by Casali et al., Journal of Physics: Condensed Matter, 2013).", "The measured isotropic shear modulus is 101 GPa (quoted by Casali et al., Journal of Physics: Condensed Matter, 2013).", "The measured isotropic Young's modulus is 262 GPa (quoted by Casali et al., Journal of Physics: Condensed Matter, 2013).", "The measured isotropic Poisson's ratio is 0.29 (quoted by Casali et al., Journal of Physics: Condensed Matter, 2013).", "The measured hardness is 12.8 GPa, a mean Vickers hardness, under 0.98 N, by microindentation, on polished sections of the mineral (Young, thesis, 1961).", "The measured longitudinal speed of sound is 7.05 km/s (quoted by Casali et al., Journal of Physics: Condensed Matter, 2013).", "The measured transverse speed of sound is 3.81 km/s (quoted by Casali et al., Journal of Physics: Condensed Matter, 2013).", "The measured Debye temperature is 555 K, from the elastic constants (quoted by Casali et al., Journal of Physics: Condensed Matter, 2013).", "The measured thermal conductivity of the lattice is 98 W/(m K), along c, at 300 K, on a single crystal, the higher of two values, the other being 55 (quoted by Toher et al., arXiv:1407.7789, 2014).", "The measured highest zone-centre phonon that isn't an LO mode is 781 cm⁻¹ (quoted by Casali et al., Journal of Physics: Condensed Matter, 2013).", "The measured static permittivity is 9.58, along c, from infrared spectra, on a single crystal (quoted by Wang et al., arXiv:2401.12158, 2024).", "The measured static permittivity is 13.5, in the basal plane, from infrared spectra, on a single crystal (quoted by Wang et al., arXiv:2401.12158, 2024).", "The measured electronic permittivity is 4.17, along c, on a single crystal (quoted by Wang et al., arXiv:2401.12158, 2024).", "The measured electronic permittivity is 3.79, in the basal plane, on a single crystal (quoted by Wang et al., arXiv:2401.12158, 2024).", "The measured refractive index is 2.098, for visible light polarised along c (quoted by Fleischer et al., U.S. Geological Survey Bulletin 1627, 1984).", "The measured refractive index is 2.001, for visible light polarised in the basal plane (quoted by Fleischer et al., U.S. Geological Survey Bulletin 1627, 1984).", "The measured isomer shift of its Sn atoms is 0.01 mm/s, against BaSnO₃, at room temperature, by Mössbauer spectroscopy, on a bulk sample (Barros et al., Nanomaterials, 2019).", "The measured quadrupole splitting of its Sn atoms is 0.54 mm/s, from 20 to 300 K, by ¹¹⁹Sn Mössbauer spectroscopy (Ibrahim et al., International Journal of Molecular Sciences, 2024).", "The measured elastic constants are C₁₁ = 262 GPa, C₁₂ = 177 GPa, C₁₃ = 156 GPa, C₃₃ = 449 GPa, C₄₄ = 103 GPa and C₆₆ = 207 GPa (quoted by Casali et al., Journal of Physics: Condensed Matter, 2013).", "A measured enthalpy of formation is usually for about 298 K, and from the elements in their standard states. It includes zero-point motion and the heat that the compound and its elements take up from 0 K, which a calculated formation energy leaves out.", "A measured gap includes the effects of vibrations and of spin–orbit coupling, which usually narrow it, and an optical one is lower again by the exciton's binding. Where the gap is indirect, a value that isn't said to be direct or indirect may be the lowest direct gap.", "Measured: band gap 3.54 eV.", "Measured: band gap 3.6 eV (bulk).", "Measured: band gap 3.6 eV (tetragonal).", "Measured: band gap 3.62 eV (300 K).", "Measured: band gap 3.6 eV (n-type).", "Measured: cohesive energy 4.77 eV per atom (tetragonal, atomization enthalpy at 298 K, thermochemical cycle).", "Measured: cohesive energy 4.76 eV per atom (heats of formation).", "Measured: cohesive energy 1370 kJ/mol (tetragonal, atomization energy at 0 K).", "Measured: density 7 g/cm³ (tetragonal).", "Measured: density 6.95 g/cm³ (298 K).", "Measured: density 6.99 g/cm³ (cassiterite, gem-quality mineral).", "Measured: formation enthalpy -138.8 kcal/mol, or -2.006 eV/atom (rutile).", "Measured: formation enthalpy -138.8 kcal/mol (rutile).", "Measured: formation enthalpy -581 kJ/mol (tetragonal, 293 K).", "Measured: volume 11.92 Å³/atom (diffraction).", "Measured: volume 11.91 Å³/atom (diffraction)."], "notes_on_the_results": {"notes": ["Through its 6 O, Sn shares edges with 2 Sn, and corners with 8 Sn (Sn–O–Sn 129°).", "Another structure of this formula, one from the Materials Project in space group Pbcn, lies 11 meV per atom above the crystal.", "The relaxed crystal is itself among the listed phases, one from the Materials Project, and the Materials Project or the COD lists a sample in its space group.", "No moments survive from a start with parallel spins.", "The band gap is direct, at Γ."]}, "run_times": {"relaxation_and_ground_state": ["r²SCAN single point, 3 runs (6 atoms): from 4 s (72 k-points) to 9 s (504 k-points) on 4 vCPUs (Intel Xeon), summing to 18 s.", "r²SCAN relaxation (6 atoms, 175 k-points, 5 steps): 5 s on 4 vCPUs (Intel Xeon).", "r²SCAN single point with band energies, 2 runs (6 atoms, 175 k-points): 4 s (bands at 3 k-points) and 9 s (bands at 93 k-points) on 4 vCPUs (Intel Xeon).", "r²SCAN+SOC single point with band energies (6 atoms, 72 k-points, bands at 9 k-points): 6 s on 4 vCPUs (Intel Xeon).", "Together these used 2.8 vCPU-minutes."]}}